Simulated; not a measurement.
{"formula": "LaAg", "space_group": "Pm-3m", "property": "a first look at the mean thermal expansion and, from orthorhombic up, each axis's", "method": {"name": "quasi-harmonic phonons in a learned potential, starting from the crystal as relaxed in r²SCAN", "program": "the learned potential PET-OMat", "settings": {"potential": "PET-OMat"}, "run_in": "PET-OMat", "by_quantity": ["bulk modulus: PET-OMat, Reuss's bound at 300 K, on a structure that the potential relaxed and DFT didn't", "Grüneisen parameter, linear thermal expansion: PET-OMat, quasi-harmonic to first order, on a structure that the potential relaxed and DFT didn't, at 300 K", "heat capacity: PET-OMat, quasi-harmonic to first order, at constant pressure, on a structure that the potential relaxed and DFT didn't, at 300 K", "mean linear thermal expansion: PET-OMat, quasi-harmonic to first order, on a structure that the potential relaxed and DFT didn't"], "in_general": "The potential, not DFT, relaxes the crystal, whose phonons are calculated with it pulled and pushed. Grüneisen's relation gives the expansion, at the volume of 0 K. A potential's phonons can change erratically with strain. Which axis expands most is often wrong. The potential gives the forces and stresses. Our own scripts relax the crystal and take its compliance and force constants by finite differences, phonopy interpolates those, and the scripts sum over the modes.", "caveats": ["This first-order formula was chosen here over the full quasi-harmonic one because it matched measured expansions better, and this crystal may have been among those compared."]}, "notes": ["Thermal expansion, quasi-harmonic to first order, in the learned potential PET-OMat, which learned PBE. The potential itself relaxed the crystal, to 28.19 Å³ per atom, and every value here is for that structure, which DFT didn't relax. The phonons are on a dense mesh, with the crystal pulled and pushed a little. It leaves out electrons, spins, defects, melting and other changes of phase, and any anharmonicity beyond the modes' shift with strain."], "structure": {"cell": {"a": 3.816}, "sites": [["La", "1a", 0, 0, 0], ["Ag", "1b", 0.5, 0.5, 0.5]], "relaxed_in": "r²SCAN", "starting_structure": "a calculated one from the Materials Project"}, "values": {"mean_linear_thermal_expansion_at_300_K_by_a_learned_potential_in_10⁻⁶/K": 10.2, "mean_linear_thermal_expansion_from_300_to_1000_K_by_a_learned_potential_in_10⁻⁶/K": 10.3, "mean_Grüneisen_parameter_at_300_K_by_a_learned_potential": 1.02, "thermal_pressure_coefficient_at_300_K_by_a_learned_potential_in_MPa/K": 1.48, "Reuss_bulk_modulus_at_300_K_by_a_learned_potential_in_GPa": "46.9 (and 48.4 at 0 K without vibrations)", "heat_capacity_at_constant_pressure_at_300_K_by_a_learned_potential_in_J/(K·mol_of_atoms)": 24.9, "thermal_expansion_along_a_at_300_K_by_a_learned_potential_in_10⁻⁶/K": 10.2, "thermal_expansion_along_b_at_300_K_by_a_learned_potential_in_10⁻⁶/K": 10.2, "thermal_expansion_along_c_at_300_K_by_a_learned_potential_in_10⁻⁶/K": 10.2}, "notes_on_the_results": {"notes": ["At 300 K the mean linear coefficient is 10.2 × 10⁻⁶/K. The mean coefficient is 9.1 at 100 K, 10.0 at 200 K, 10.3 at 400 K, 10.3 at 500 K, 10.4 at 700 K, 10.4 at 1000 K and 10.4 at 1300 K, and averages 10.3 from 300 to 1000 K. The modes and the stiffness are kept as at 0 K, so a real crystal's coefficient usually rises further when hot.", "At 300 K the coefficient is the mean Grüneisen parameter, 1.02, times the heat capacity, 1.45 J/(K cm³), over three times the bulk modulus, 48.1 GPa by Reuss's bound, all at the volume that zero-point motion gives at 0 K. The first two multiply to the thermal pressure coefficient, by which the pressure rises at fixed volume: 1.48 MPa/K.", "The lowest third of the modes, at 38 cm⁻¹ on average and with 51% of their kinetic energy on La, have a Grüneisen parameter of −0.62, and add −2.1 × 10⁻⁶/K to the mean coefficient. For the middle third (67 cm⁻¹, 66% on Ag) those are 1.65 and 5.5, and for the highest (90 cm⁻¹, 65% on La) 2.04 and 6.8.", "Modes with a negative Grüneisen parameter, which stiffen as the crystal swells, take 4.1 × 10⁻⁶/K from the mean coefficient, which is 29% of what the rest adds. They lie at 30 cm⁻¹ on average, with 64% of their kinetic energy on Ag.", "Zero-point motion changes the static crystal's volume by +0.21%, and warming to 300 K by a further +0.74%. That takes the bulk modulus from the static crystal's 48.4 GPa to 46.9. The heat capacity at 300 K is 24.7 J/(K·mol of atoms) at constant volume, and 24.9 at constant pressure."]}, "run_times": {"this_calculation": ["The learned potential PET-OMat, relaxation (2 atoms): 9 s on 4 vCPUs (Intel Xeon).", "The learned potential PET-OMat, relaxation, and quasi-harmonic phonons in supercells (2-atom unit cell): 20 s on 4 vCPUs (Intel Xeon).", "Together these used 1.9 vCPU-minutes."]}}